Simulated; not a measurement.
{"formula": "TiVMoMn", "space_group": "P4mm", "property": "altermagnetism and spin splitting", "method": {"name": "r²SCAN", "program": "dft", "known_error": "Its classing of a given order agreed with a second analysis for all 137 antiferromagnets in our tests, so it is as sure as the calculated order and structure."}, "notes": ["In the calculated order, spins are opposed in all of the Mn–V pairs at 2.65 Å and in none of the Mn–Mn pairs at 3.08 Å. The real crystal's pattern can be another.", "The remaining notes are on the crystal's structure and ground state.", "r²SCAN can give a metal moments that are too large, or that the real one lacks, and can choose the wrong order."], "structure": {"cell": {"a": 3.085, "c": 6.191}, "sites": [["Ti", "1a", 0, 0, 0], ["V", "1a", 0, 0, 0.5076], ["Mo", "1b", 0.5, 0.5, 0.7437], ["Mn", "1b", 0.5, 0.5, 0.2652]], "relaxed_in": "r²SCAN", "starting_structure": "a calculated one from the Alexandria database"}, "values": {"is_altermagnet": false, "largest_spin_moment_within_a_sphere_μB": 3.12}, "ground_state": {"method": "r²SCAN", "program": "dft", "energy_above_hull_meV_per_atom": 74, "magnetic_order": "antiferromagnetic"}, "notes_on_the_results": {"notes": ["It isn't an altermagnet, since a translation takes one spin's atoms to the other's, which makes the two spins' bands the same at every k-point. None of the orders that were searched is one."]}}